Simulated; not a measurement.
{"formula": "SrAg2AsS4", "space_group": "I222", "property": "electric field gradients and quadrupole couplings", "method": {"name": "r²SCAN", "program": "dft", "known_error": "In our tests on 74 crystals, none a known magnet or with a U, 83 quadrupole couplings lay typically 10% from the measured ones, but small ones can be far off, and in four salts with nearly degenerate d orbitals Fe's Mössbauer splittings were mostly 1.6 to 3 times too large."}, "notes": ["The gradients are for atoms at rest. Vzz is the tensor's principal value of largest size. A coupling is the size of eQVzz/h, for the isotope's tabulated quadrupole moment Q (Stone, IAEA, INDC(NDS)-0833, 2021).", "The gradients are those of the magnetic state, whose order, uneven filling of the orbitals or slight distortion can give a site a gradient or an asymmetry that the structure's symmetry forbids. Where it makes a site's atoms differ, the largest is given. An NQR line leaves out the hyperfine field of that order, which would split it."], "caution": "Some of these results are doubtful; see the notes after them.", "values": {"sites": {"Ag": {"Vzz_1e21_V_per_m2": -12.5, "asymmetry": 0.85}, "Sr": {"Vzz_1e21_V_per_m2": -2.93, "asymmetry": 0.22, "isotope": "87Sr", "quadrupole_coupling_size_MHz": 21.6, "highest_NQR_line_MHz": 3.59}, "As": {"Vzz_1e21_V_per_m2": 1.35, "asymmetry": 0.6, "Vzz_axis": "along c", "isotope": "75As", "quadrupole_coupling_size_MHz": 10.1, "highest_NQR_line_MHz": 5.35}, "S": {"Vzz_1e21_V_per_m2": 13.8, "asymmetry": 0.58, "isotope": "33S", "quadrupole_coupling_size_MHz": 23.1, "highest_NQR_line_MHz": 12.2}}}, "structure": {"cell": {"a": 6.804, "b": 7.041, "c": 7.74}, "sites": [["Ag", "4i", 0, 0, 0.304], ["Sr", "2b", 0.5, 0, 0], ["As", "2d", 0, 0.5, 0], ["S", "8k", 0.196, 0.3066, 0.1734]], "relaxed_in": "r²SCAN", "starting_structure": "a calculated one from the Alexandria database"}, "ground_state": {"method": "r²SCAN", "program": "dft", "energy_above_hull_meV_per_atom": 104, "magnetic_order": "antiferromagnetic"}, "notes_on_the_results": {"notes": ["By Löwdin's projections, As's p orbital along the axis of Vzz holds 0.86 electrons, and the two across it 0.88 each on average. These counts move charge from anions to cations, so they compare only between sites with like neighbours, and to about 0.03 electron. In our tests an imbalance of under 0.2 electron followed the gradient poorly.", "At Ag, Sr and S, a coarser mesh of k-points may change the gradient by up to a quarter, or by 0.04 × 10²¹ V/m² where it is small.", "Where the asymmetry is near 1, Vzz's sign and axis say little.", "The remaining notes are on the crystal's structure and ground state.", "Each spin is spread over several atoms or lies between them. The spin density's absolute value adds up to 0.94 μB per formula unit, and the moments within atomic spheres, without their signs, to 0.56. The state that counts as parallel spins has a net moment of 0.92 μB per formula unit. DFT often gives a metal weak moments that the real one lacks, so this one's may not be real.", "The ground state's bands, in r²SCAN, touch or overlap only slightly, and that functional can close a real gap."]}, "run_times": {"this_property": ["r²SCAN single point with electric field gradients (16 atoms, 500 k-points, spin-polarised): 2.6 min on 16 vCPUs (Intel Xeon).", "r²SCAN single point with electric field gradients (16 atoms, 256 k-points, spin-polarised): 3.3 min on 4 vCPUs (Intel Xeon).", "r²SCAN single point (16 atoms, 256 k-points, spin-polarised): 7.8 min on 4 vCPUs (Intel Xeon).", "Together these used 86 vCPU-minutes."]}}